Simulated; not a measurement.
{"formula": "Sc2ZrSnN", "space_group": "P4/mmm", "property": "electric field gradients and quadrupole couplings", "method": {"name": "r²SCAN", "program": "dft", "known_error": "In our tests on 74 crystals, 83 quadrupole couplings of various elements lay typically 10% from the measured ones, and within 25% four times in five, though small ones can be far off."}, "notes": ["The gradients are for atoms at rest. Vzz is the tensor's principal value of largest size. A coupling is the size of eQVzz/h, for the isotope's tabulated quadrupole moment Q (Stone, IAEA, INDC(NDS)-0833, 2021).", "Spin–orbit coupling is left out, which can move the gradients at and beside Sn. In our tests it moved some heavy elements' by next to nothing, and Bi's in Bi₂Se₃ by over half."], "caution": "Some of these results are doubtful; see the notes after them.", "structure": {"cell": {"a": 4.419, "c": 4.556}, "sites": [["Sc", "2e", 0, 0.5, 0.5], ["Zr", "1a", 0, 0, 0], ["Sn", "1c", 0.5, 0.5, 0], ["N", "1b", 0, 0, 0.5]], "relaxed_in": "r²SCAN", "starting_structure": "a calculated one from the Alexandria database"}, "values": {"sites": {"Sc": {"Vzz_1e21_V_per_m2": -7.88, "asymmetry": 0.43, "Vzz_axis": "at right angles to c (towards a neighbouring N)", "isotope": "45Sc", "quadrupole_coupling_size_MHz": 41.9, "highest_NQR_line_MHz": 8.81}, "Zr": {"Vzz_1e21_V_per_m2": -17.1, "asymmetry": 0.0, "isotope": "91Zr", "quadrupole_coupling_size_MHz": 72.7, "highest_NQR_line_MHz": 21.8}, "Sn": {"Vzz_1e21_V_per_m2": 1.87, "asymmetry": 0.0}, "N": {"Vzz_1e21_V_per_m2": -0.07, "asymmetry": 0.0, "isotope": "14N", "quadrupole_coupling_size_MHz": 0.035, "highest_NQR_line_MHz": 0.026}}}, "ground_state": {"method": "r²SCAN", "program": "dft", "energy_above_hull_meV_per_atom": 92, "magnetic_order": "none"}, "notes_on_the_results": {"notes": ["At Zr, Sn and N, a coarser mesh of k-points may change the gradient by up to a quarter, or by 0.04 × 10²¹ V/m² where it is small."]}, "run_times": {"this_property": ["r²SCAN single point with electric field gradients, 2 runs (5 atoms): 14 s (2,000 k-points) and 28 s (4,356 k-points) on 4 vCPUs (Intel Xeon)."]}}